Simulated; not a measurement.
{"formula": "La", "space_group": "P6_3/mmc", "property": "shifts of the vibrations at Γ with pressure", "method": {"name": "harmonic modes at Γ, from force constants by perturbation theory in r²SCAN, in cells with 2% less and more volume, with the shape and atoms relaxed", "program": "The DFT code, with our own scripts for the modes and their slopes", "known_error": "In our only test on a metal, Sb, the slope was nearly twice the measured one, while in 14 insulators without moments, half of 62 measured slopes, all under 10 cm⁻¹ per GPa, were met within 0.4."}, "notes": ["A Grüneisen parameter is −d ln ν/d ln V, and a slope is that times the frequency over the bulk modulus, both at zero pressure and 0 K.", "Under 50 cm⁻¹ neither a Grüneisen parameter nor a slope counts as a value, since a small error in the forces can change them much.", "In our tests, two codes' Grüneisen parameters differed by up to 0.15 for lines above 170 cm⁻¹, and mostly by up to 0.4 for those from 90 to 150, and none under 90 was compared. For a line near 90 cm⁻¹ that pressure softens fast, they were −5.9 and −4.4.", "The k-points can move a metal's low modes far: in our tests a denser mesh raised one by half in one metal, and made a large imaginary one real in another."], "caution": "Some of these results are doubtful; see the notes after them.", "values": {"highest_mode_slope_cm-1_per_GPa": 2.8, "highest_mode_gruneisen_parameter": 0.9, "least_gruneisen_parameter_of_modes_from_50_cm-1": 0.8, "modes": [{"frequency_cm-1": 27, "symmetry": "E2u", "allowed_in": "neither Raman nor infrared", "gruneisen_parameter": null, "slope_cm-1_per_GPa": null}, {"frequency_cm-1": 29, "symmetry": "E1u", "allowed_in": "infrared", "gruneisen_parameter": null, "slope_cm-1_per_GPa": null}, {"frequency_cm-1": 32, "symmetry": "E2g", "allowed_in": "Raman", "gruneisen_parameter": null, "slope_cm-1_per_GPa": null}, {"frequency_cm-1": 59, "symmetry": "A2u", "allowed_in": "infrared", "gruneisen_parameter": 2.0, "slope_cm-1_per_GPa": 5.2}, {"frequency_cm-1": 66, "symmetry": "B1g", "allowed_in": "neither Raman nor infrared", "gruneisen_parameter": 0.8, "slope_cm-1_per_GPa": 2.1}, {"frequency_cm-1": 70, "symmetry": "B2u", "allowed_in": "neither Raman nor infrared", "gruneisen_parameter": 0.9, "slope_cm-1_per_GPa": 2.8}], "bulk_modulus_GPa": 23, "percent_change_of_axes_for_1_percent_of_volume": {"a": 0.32, "c": 0.35}}, "measured": ["Measured: bulk modulus 24.3 GPa (dhcp).", "Measured: bulk modulus 24.3 GPa (298 K, isothermal).", "Measured: bulk modulus 27.9 GPa (4-layer polytype, CRC handbook value)."], "structure": {"cell": {"a": 3.782, "c": 12.036}, "sites": [["La", "2a", 0, 0, 0], ["La", "2c", "1/3", "2/3", 0.25]], "relaxed_in": "r²SCAN", "starting_structure": "a measured one from the Crystallography Open Database"}, "ground_state": {"method": "r²SCAN", "program": "dft", "energy_above_hull_meV_per_atom": 0, "magnetic_order": "none"}, "notes_on_the_results": {"notes": ["If it's really a metal, free electrons largely hide the infrared lines.", "Its harmonic spectrum, by frozen waves, has a mode of 13i cm⁻¹ at M, so the crystal may distort at 0 K, and all of this is for the undistorted structure."]}, "run_times": {"this_property": ["r²SCAN relaxation in a fixed cell, 5 runs (4 atoms, 1,800 k-points, 1 step): 8 to 12 s each on 16 vCPUs (AMD EPYC), summing to 45 s.", "r²SCAN DFPT Γ-point phonons with their ground state, 3 runs (4 atoms, 1,734 k-points): 2.4 to 2.5 min each on 16 vCPUs (AMD EPYC), summing to 7.5 min.", "Together these used 2.2 vCPU-hours."]}}